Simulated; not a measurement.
{"formula": "CuMn2Ti3(PO4)6", "space_group": "P1", "property": "surface energy and band edges", "of": {"face": "(0 1 -1)", "terminations": ["half a plane of Mn, with O at 0.09 Å beneath it as cut", "half a plane of Mn, with 2 O at 0.11 Å beneath it as cut"]}, "method": {"name": "r²SCAN+U (U = 1.7 eV on Mn and 1.4 eV on Ti) on a slab", "program": "dft"}, "notes": ["The cut leaves half of one plane on each side, and a face that ends in a whole plane can have very different values.", "The cut breaks 8.2 Mn–O (2.13 to 2.29 Å), 4.1 Ti–O (2.01 to 2.08 Å) and 1.4 Cu–O (2.21 Å) bonds per nm², for the two new faces together.", "The slab's two sides differ, so its energy and stress are their means, and any pair of numbers is in the order of the terminations.", "With a U, the d or f electrons at a face may have several states, and no other was sought.", "The slab is bare and stoichiometric. A learned potential (PET-OMat) chose its cut.", "The remaining notes are on the crystal's structure and ground state.", "r²SCAN binds monovalent Cu in oxides too weakly against divalent Cu and the metal, by about 0.1 eV for each Cu atom in our test against measurement. So it makes Cu₂O unstable against CuO and Cu, though the real one is stable.", "r²SCAN+U can choose the wrong magnetic order, or give one to a crystal that really has none."], "caution": "Some of these results are doubtful; see the notes after them.", "structure": {"cell": {"a": 8.507, "b": 8.524, "c": 8.535, "alpha": 90.73, "beta": 119.28, "gamma": 119.36}, "sites": [["Cu", "1a", 0, 0, 0], ["Mn", "1a", 0.2892, 0.8671, 0.1492], ["Mn", "1a", 0.2957, 0.3633, 0.6538], ["Ti", "1a", 0.003, 0.5063, 0.5082], ["Ti", "1a", 0.5832, 0.7177, 0.2967], ["Ti", "1a", 0.5917, 0.2149, 0.8017], ["P", "1a", 0.087, 0.9079, 0.6942], ["P", "1a", 0.0984, 0.4041, 0.9086], ["P", "1a", 0.5023, 0.8104, 0.6088], ["P", "1a", 0.5083, 0.3204, 0.4087], ["P", "1a", 0.7939, 0.6072, 0.11], ["P", "1a", 0.7998, 0.1077, 0.1955], ["O", "1a", 0.1067, 0.9102, 0.8817], ["O", "1a", 0.1097, 0.7505, 0.6425], ["O", "1a", 0.1289, 0.4382, 0.7436], ["O", "1a", 0.1307, 0.2519, 0.9613], ["O", "1a", 0.2675, 0.5994, 0.0722], ["O", "1a", 0.2699, 0.1013, 0.7144], ["O", "1a", 0.3004, 0.6166, 0.5671], ["O", "1a", 0.3535, 0.1336, 0.2492], ["O", "1a", 0.4716, 0.303, 0.57], ["O", "1a", 0.4788, 0.8101, 0.4164], ["O", "1a", 0.4923, 0.979, 0.6608], ["O", "1a", 0.4933, 0.4856, 0.3492], ["O", "1a", 0.6149, 0.9429, 0.2045], ["O", "1a", 0.6178, 0.445, 0.9156], ["O", "1a", 0.6708, 0.6705, 0.1476], ["O", "1a", 0.6796, 0.1706, 0.0342], ["O", "1a", 0.7, 0.8234, 0.7606], ["O", "1a", 0.7437, 0.3808, 0.4934], ["O", "1a", 0.8676, 0.8666, 0.5285], ["O", "1a", 0.87, 0.3545, 0.8478], ["O", "1a", 0.8817, 0.5271, 0.2668], ["O", "1a", 0.9288, 0.0567, 0.1628], ["O", "1a", 0.9607, 0.2686, 0.3912], ["O", "1a", 0.9847, 0.765, 0.1124]], "relaxed_in": "r²SCAN+U (U = 1.7 eV on Mn and 1.4 eV on Ti)", "starting_structure": "a calculated one from the Materials Project", "slab": {"atoms": 108, "thickness_A": 18.2, "surface_cell": {"a": 8.51, "b": 8.6, "gamma": 89.0}}}, "values": {"mean_surface_energy_J_per_m2": null, "ionisation_energy_eV": null, "electron_affinity_eV": null}, "ground_state": {"method": "r²SCAN+U", "program": "dft", "energy_above_hull_meV_per_atom": 28, "magnetic_order": "ferrimagnetic", "kind_of_order_is_decided_in_this_method": false}, "notes_on_the_results": {"notes": ["As cut, the slab has an electric field inside, from a polar cut or from charge that passes between its sides, and it wasn't relaxed. Another termination of this face needn't have one. Such a field tilts a slab's levels, and makes its energy depend on its thickness. So its figures are unreliable, and none is given as a value.", "The remaining notes are on the crystal's structure and ground state.", "The crystal's relaxation began in space group R3 with 36 atoms in the primitive cell, and didn't keep that symmetry.", "The magnetic order is undecided, since the lowest states are too close to rank with confidence.", "The crystal has moments on Cu, which has no U, and in our tests on such compounds the gap in r²SCAN+U was typically a third of HSE06's."], "on_the_method": {"known_error": "None applies, since it gives no value."}}, "run_times": {"this_property": ["The learned potential PET-OMat, first guess at the structure, which DFT may not use (36 atoms): 19 s on 4 vCPUs (AMD EPYC).", "The learned potential PET-OMat, screening and relaxations of candidate slabs, 9 runs: from 10 s (at most 96 atoms) to 20 min (at most 200 atoms, 9 faces) on 16 vCPUs (AMD EPYC), summing to 57 min.", "r²SCAN+U single point, 21 runs (spin-polarised): from 28 s (36 atoms, 36 k-points) to 19 min (108 atoms, 49 k-points, cell with vacuum) on 16 vCPUs, summing to 2.5 h.", "r²SCAN+U single point, 3 runs (spin-polarised, cell with vacuum): from 27 min (180 atoms, 35 k-points) to 40 min (216 atoms, 20 k-points) on 32 vCPUs, summing to 1.7 h.", "r²SCAN+U single point with band energies (36 atoms, 3×3×3 k-mesh, bands at 1 k-point, spin-polarised): 16 s on 16 vCPUs (AMD EPYC).", "HSE06 single point with band energies (36 atoms, 3×3×3 k-mesh, bands at 4 k-points, spin-polarised): 2.2 min on 32 vCPUs (Intel Xeon).", "Together these used 111 vCPU-hours.", "These runs were for 6 cuts of its faces together."]}}